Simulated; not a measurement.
{"formula": "CuTi2S4", "space_group": "Fd-3m", "property": "surface energy and work function", "of": {"face": "(1 1 0)", "termination": "half a plane of TiS2, with CuTiS2 at 1.76 Å beneath it as cut"}, "method": {"name": "r²SCAN on a slab", "program": "dft"}, "notes": ["Those differ slightly, which adds to the error of any difference between the runs, and can by itself fail a check.", "The cut leaves half of one plane on each side, and a face that ends in a whole plane can have very different values.", "The cut breaks 11.4 Ti–S (2.45 Å) and 2.8 Cu–S (2.24 Å) bonds per nm², for the two new faces together.", "The slab is bare and stoichiometric. A learned potential (PET-OMat) chose its cut and starting positions, from which r²SCAN relaxed it.", "The remaining notes are on the crystal's structure and ground state.", "Without a U, r²SCAN can turn an insulating sulfide or selenide with moments into a metal, as r²SCAN did GaV₄S₈ in our tests, though most such metals had no gap in HSE06 either."], "caution": "Some of these results are doubtful; see the notes after them.", "structure": {"origin_choice": 2, "cell": {"a": 9.982}, "sites": [["Cu", "8a", 0.125, 0.125, 0.125], ["Ti", "16d", 0.5, 0.5, 0.5], ["S", "32e", 0.2547, 0.2547, 0.2547]], "relaxed_in": "r²SCAN", "starting_structure": "a measured one from the Crystallography Open Database", "slab": {"atoms": 42, "thickness_A": 10.6, "surface_cell": {"a": 7.06, "b": 9.98, "gamma": 90.0}}}, "values": {"surface_energy_J_per_m2": null, "work_function_eV": null}, "ground_state": {"method": "r²SCAN", "program": "dft", "energy_above_hull_meV_per_atom": 0, "magnetic_order": "ferromagnetic"}, "notes_on_the_results": {"notes": ["The slab, or the cell that it's set against, may not have kept the crystal's state of spins and orbitals. So its figures are unreliable, and none is given as a value.", "The remaining notes are on the crystal's structure and ground state.", "Only estimates put some other structures of this formula higher, so one may still be lower. They rest partly on a stored DFT result in the DFT code's r²SCAN+rVV10, shifted by a fit to the scale of the DFT code's r²SCAN, and partly on a structure that a learned potential relaxed, and DFT didn't.", "DFT often gives a metal weak moments that the real one lacks, so this one's may not be real."], "on_the_method": {"known_error": "None applies, since it gives no value."}}, "run_times": {"this_property": ["The learned potential PET-OMat, first guess at the structure, which DFT may not use (14 atoms): 8 s on 4 vCPUs (AMD EPYC).", "The learned potential PET-OMat, screening and relaxations of candidate slabs, 4 runs: from 70 s (at most 96 atoms, 1 face) to 3.6 min (at most 96 atoms, 7 faces) on 16 vCPUs, summing to 9.0 min.", "r²SCAN relaxation in a fixed cell, 4 runs (spin-polarised, cell with vacuum): from 57 s (28 atoms, 36 k-points, 5 steps) to 7.9 min (84 atoms, 18 k-points, 7 steps) on 16 vCPUs (AMD EPYC), summing to 14 min.", "r²SCAN single point, 10 runs (spin-polarised): from 31 s (14 atoms, 768 k-points) to 6.0 min (84 atoms, 32 k-points, cell with vacuum) on 16 vCPUs (AMD EPYC), summing to 22 min.", "r²SCAN relaxation in a fixed cell, with its SCF unconverged (42 atoms, 24 k-points, spin-polarised, cell with vacuum): 43 min on 16 vCPUs (AMD EPYC).", "r²SCAN relaxation in a fixed cell (42 atoms, 24 k-points, spin-polarised, cell with vacuum, 7 steps): 65 min on 32 vCPUs (AMD EPYC).", "Together these used 58 vCPU-hours.", "These runs were for 5 cuts of its faces together."]}}